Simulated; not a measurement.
{"formula": "Rb3Mg2MnCl9", "space_group": "P-3m1", "property": "relaxed structure and formation energy", "method": {"name": "r²SCAN+U+rVV10 (U = 1.7 eV on Mn)", "program": "dft", "known_error": "On oxides and halides with a U in our tests, it missed measured formation enthalpies by 0.03 eV per atom and volumes by 2% on average. Its competing phases and elements may have used any of our builds. Put on one zero, their energies agreed within 0.13 meV per atom in nine of ten, but about one magnetic run in fifty ended in another state."}, "notes": ["A learned potential took the relaxation's first steps, and DFT finished it. No distortion of lower symmetry was looked for, except any that an order of spins or orbitals brings, so the crystal may be unstable against one.", "The hull is built from a list of measured and predicted phases of these elements, in the same method. Most of those were relaxed by a learned potential and then loosely by DFT, which in a few left the potential's cell as it was.", "The energies of the metals with a U, and of O₂, F₂ and Cl₂, each have a shift that is fitted to measured formation enthalpies.", "A label such as Rb1 counts that element's sites, in the structure's order.", "The formation energy is relative to bcc Rb, hcp Mg, Mn's fitted energy and Cl₂'s fitted energy.", "Our list of phases has no other structure of this formula, so none was compared.", "Its gap is called direct or indirect in the zone of the magnetic cell, which is twice as large as the crystal's primitive cell and folds its bands.", "In our tests on five chlorides and bromides, the gap in r²SCAN with a U was up to 1.5 eV too narrow.", "r²SCAN+U+rVV10 can choose the wrong magnetic order, or give one to a crystal that really has none."], "values": {"formation_energy_eV_per_atom": -2.136, "energy_above_hull_meV_per_atom": 2, "band_gap_eV": 4.71, "gap_is_direct": false, "least_direct_gap_eV": 4.75, "density_g_per_cm3": 3.02, "volume_Å3_per_atom": 24.87, "magnetic_order": "antiferromagnetic", "kind_of_order_is_decided_in_this_method": true, "net_moment_μB_per_formula_unit": 0.0, "dimensions_of_bonding": 3, "is_polar": false, "nearest_neighbours_Å": {"Mg–Cl": 2.49, "Mn–Cl": 2.52, "Rb–Cl": 3.53}, "neighbours": {"Rb1": "12 Cl at 3.53 Å [RbCl₁₂ cuboctahedron]", "Rb2": "12 Cl (9 at 3.53 and 3 at 3.54 Å) [RbCl₁₂ cuboctahedron]", "Mg": "6 Cl at 2.49 Å [MgCl₆ octahedron]", "Mn": "6 Cl at 2.52 Å [MnCl₆ octahedron]", "Cl1": "2 Mg at 2.49 Å (180° apart) and 4 Rb (2 at 3.53 and 2 at 3.54 Å)", "Cl2": "1 Mg at 2.49 Å, 1 Mn at 2.52 Å and 4 Rb at 3.53 Å"}, "lowest_mixture_of_other_formulas": [{"formula": "RbMgCl3", "space_group": "P6_3/mmc", "share_of_atoms": 0.667, "formation_energy_eV_per_atom": -2.24, "structure_is_from": "the Materials Project"}, {"formula": "RbMnCl3", "space_group": "P6_3/mmc", "share_of_atoms": 0.333, "formation_energy_eV_per_atom": -1.933, "structure_is_from": "the Materials Project"}], "energy_above_that_mixture_meV_per_atom": 2}, "structure": {"cell": {"a": 7.059, "c": 8.645}, "sites": [["Rb", "1a", 0, 0, 0], ["Rb", "2d", "1/3", "2/3", 0.3341], ["Mg", "2d", "1/3", "2/3", 0.8354], ["Mn", "1b", 0, 0, 0.5], ["Cl", "3e", 0.5, 0, 0], ["Cl", "6i", 0.1678, 0.8322, 0.6684]], "relaxed_in": "r²SCAN+U+rVV10 (U = 1.7 eV on Mn)", "before_relaxation": {"source": "a calculated one from the Alexandria database", "space_group": "P-3m1", "cell": {"a": 7.17, "c": 8.782}, "sites": [["Rb", "1a", 0, 0, 0], ["Rb", "2d", "1/3", "2/3", 0.3342], ["Mg", "2d", "1/3", "2/3", 0.8345], ["Mn", "1b", 0, 0, 0.5], ["Cl", "3e", 0.5, 0, 0], ["Cl", "6i", 0.1671, 0.8329, 0.6673]]}}, "notes_on_the_results": {"notes": ["Through its 6 Cl, Mg shares corners with 3 Mg (Mg–Cl–Mg 180°) and 3 Mn. Through its 6 Cl, Mn shares corners with 6 Mg. That count leaves out Rb.", "The spins lie 7.1 Å or more apart and hardly couple, so they would be paramagnetic at all but the lowest temperatures.", "Occupations of the d shells' natural orbitals, out of 1 for each spin, with U = 1.7 eV on Mn: Mn, majority 1.00 × 3, 0.99 × 2 and minority 0.09 × 2, 0.03 × 3."]}, "run_times": {"relaxation_and_ground_state": ["The learned potential PET-OMat, first guess at the structure, which DFT may not use (15 atoms): 8 s on 4 vCPUs (AMD EPYC).", "r²SCAN+U+rVV10 single point, 3 runs (15 atoms, spin-polarised): from 15 s (36 k-points, light settings) to 25 s (48 k-points, light settings) on 4 vCPUs (Intel Xeon), summing to 65 s.", "r²SCAN+U+rVV10 single point, 6 runs (spin-polarised): from 5 s (15 atoms, 135 k-points) to 41 s (30 atoms, 72 k-points) on 16 vCPUs, summing to 1.8 min.", "r²SCAN+U+rVV10 relaxation (15 atoms, 36 k-points, spin-polarised, 5 steps): 13 s on 16 vCPUs (Intel Xeon).", "r²SCAN+U+rVV10 single point with band energies, 2 runs (30 atoms, 72 k-points, spin-polarised): 34 s (bands at 18 k-points) and 82 s (bands at 51 k-points) on 16 vCPUs (Intel Xeon).", "Together these used 68 vCPU-minutes."]}}